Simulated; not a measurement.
{"formula": "Y2Te3", "space_group": "C2/m", "property": "phonon spectrum", "method": {"name": "harmonic phonons by finite displacements in r²SCAN+rVV10", "program": "The DFT code for the forces and phonopy 4.13 for the interpolation, with our own scripts for the force constants and sums", "known_error": "In our tests of r²SCAN on insulators without moments, the highest optical frequency at Γ, without any longitudinal shift, was typically 1.3% from the measured one (91 crystals) and the entropy at 298 K 1.2% (62), with nine in ten within about 6 and 4%, but one soft polar mode was 30% too low."}, "notes": ["The force constants are from frozen waves at 6 distinct wavevectors, on a superlattice that is at least 15 Å across.", "The LO–TO splitting is from Born charges and ε∞ found by perturbation theory with r²SCAN.", "The optical frequencies at Γ are without the shift of the longitudinal modes.", "The sums over the modes are given whether or not the crystal survives to each temperature, and leave out anharmonicity and thermal expansion.", "An instability between the calculated wavevectors could be missed, as could a weak one to a uniform strain.", "The Debye temperature is that of a Debye spectrum with the same mean frequency, and can lie far from the usual one, which rests on the sound waves.", "The dispersion's lines are in the reciprocal axes of the conventional cell, and run from Γ up to the wave that doubles the primitive cell. A point with * is interpolated, which is least sure for the lowest branches, and can make a real mode imaginary. At ζ = 0 the longitudinal modes have their shift for that direction.", "Wavevectors q are in the reciprocal axes of the conventional cell. After ≡ comes the shortest equivalent one.", "The values leave out spin–orbit coupling.", "The remaining notes are on the crystal's structure and ground state.", "Without spin–orbit coupling, a narrow gap in r²SCAN+rVV10 of a compound of Sb, Te, Hg or Tl can be too wide as well as too narrow.", "With spin–orbit coupling a gap in r²SCAN+rVV10 is usually too narrow, so it needn't be nearer the real one than the gap without."], "structure": {"cell": {"a": 7.514, "b": 13.009, "c": 7.502, "beta": 109.52}, "sites": [["Y", "2a", 0, 0, 0], ["Y", "2d", 0, 0.5, 0.5], ["Y", "4g", 0, 0.334, 0], ["Te", "4i", 0.2488, 0, 0.7458], ["Te", "8j", 0.2493, 0.3335, 0.7486]], "relaxed_in": "r²SCAN+rVV10", "starting_structure": "a calculated one from the Alexandria database"}, "values": {"has_imaginary_modes": false, "highest_frequency_cm-1": 205, "optical_frequencies_at_gamma_cm-1": [60, 64, 70, 75, 75, 83, 93, 96, 97, 99, 102, 108, 111, 119, 127, 130, 133, 139, 142, 142, 150, 152, 162, 167, 170, 173, 195], "highest_longitudinal_frequency_at_gamma_cm-1": 204, "frequencies_at_zone_boundary_cm-1": {"q = (1, 0, 1/2) ≡ (0, 1, 1/2)": [35, 55, 55, 57, 59, 65, 67, 68, 84, 86, 95, 97, 101, 102, 105, 109, 124, 126, 131, 135, 144, 144, 147, 150, 154, 165, 171, 172, 182, 187], "q = (1/2, 1/2, 1/2)": [36, 49, 55, 56, 60, 61, 66, 68, 77, 88, 91, 99, 99, 102, 105, 115, 122, 126, 130, 132, 141, 143, 146, 148, 151, 163, 172, 180, 183, 198], "q = (1, 0, 0) ≡ (0, 1, 0)": [36, 48, 51, 58, 59, 60, 66, 76, 84, 85, 94, 95, 100, 100, 104, 105, 121, 123, 131, 136, 139, 141, 144, 151, 153, 163, 170, 187, 192, 197], "q = (0, 0, 1/2)": [36, 37, 56, 60, 66, 69, 73, 78, 80, 83, 94, 97, 97, 101, 105, 106, 121, 122, 130, 136, 138, 144, 149, 152, 163, 166, 167, 175, 184, 205], "q = (1/2, 1/2, 0)": [37, 50, 50, 54, 63, 66, 69, 82, 84, 88, 90, 95, 100, 103, 106, 107, 113, 123, 134, 135, 144, 146, 148, 149, 153, 161, 172, 183, 186, 190]}, "dispersion_cm-1": {"(ζ, 0, 0)": {"ζ = 0": [0, 0, 0, 61, 64, 70, 75, 75, 83, 93, 96, 98, 99, 102, 108, 111, 121, 127, 130, 139, 139, 142, 150, 151, 161, 162, 167, 173, 193, 201], "ζ = 1/2*": [45, 48, 50, 57, 57, 63, 72, 74, 83, 88, 90, 95, 101, 103, 104, 109, 122, 123, 136, 136, 141, 143, 148, 150, 154, 161, 169, 182, 183, 197], "ζ = 1": [36, 48, 51, 58, 59, 60, 66, 76, 84, 85, 94, 95, 100, 100, 104, 105, 121, 123, 131, 136, 139, 141, 144, 151, 153, 163, 170, 187, 192, 197]}, "(0, ζ, 0)": {"ζ = 0": [0, 0, 0, 60, 64, 71, 75, 75, 83, 93, 96, 97, 99, 103, 108, 111, 119, 127, 133, 139, 140, 142, 142, 152, 161, 167, 169, 170, 195, 200], "ζ = 1/2*": [24, 30, 44, 57, 62, 66, 71, 75, 77, 91, 93, 93, 98, 104, 107, 110, 124, 125, 129, 135, 142, 143, 147, 152, 152, 159, 178, 181, 191, 197], "ζ = 1": [36, 48, 51, 58, 59, 60, 66, 76, 84, 85, 94, 95, 100, 100, 104, 105, 121, 123, 131, 136, 139, 141, 144, 151, 153, 163, 170, 187, 192, 197]}, "(0, 0, ζ)": {"ζ = 0": [0, 0, 0, 60, 64, 70, 75, 76, 83, 93, 96, 99, 101, 102, 108, 111, 119, 127, 130, 139, 139, 142, 147, 150, 161, 167, 169, 173, 182, 204], "ζ = 1/4*": [25, 25, 38, 62, 62, 70, 75, 76, 83, 88, 95, 96, 99, 102, 107, 111, 116, 130, 131, 133, 139, 142, 152, 152, 156, 166, 170, 175, 183, 205], "ζ = 1/2": [36, 37, 56, 60, 66, 69, 73, 78, 80, 83, 94, 97, 97, 101, 105, 106, 121, 122, 130, 136, 138, 144, 149, 152, 163, 166, 167, 175, 184, 205]}}, "density_of_states": {"bin_width_cm-1": 20, "percent_of_modes": [0, 4, 11, 13, 14, 13, 12, 17, 6, 9, 0]}, "mean_frequency_cm-1": 112, "mean_frequency_by_element_cm-1": {"Y": 131, "Te": 100}, "debye_temperature_of_the_mean_frequency_K": 216, "widest_gap_cm-1": 0, "zero_point_energy_meV_per_atom": 20.9, "vibrational_free_energy_meV_per_atom": {"50 K": 20, "100 K": 13, "200 K": -14, "298 K": -53, "600 K": -218, "1000 K": -495}, "vibrational_entropy_J_per_K_mol_atoms": {"50 K": 6.9, "100 K": 18.2, "200 K": 33.4, "298 K": 42.9, "600 K": 60.1, "1000 K": 72.8}, "isochoric_heat_capacity_J_per_K_mol_atoms": {"50 K": 11.9, "100 K": 19.8, "200 K": 23.5, "298 K": 24.3, "600 K": 24.8, "1000 K": 24.9}, "isochoric_specific_heat_at_298_K_J_per_g_K": 0.216, "mean_on_site_force_constant_N_per_m": {"Y": 102, "Te": 85}, "rms_displacement_along_one_axis_at_298_K_Å": {"Y": 0.103, "Te": 0.104}, "rms_displacement_along_one_axis_at_0_K_Å": {"Y": 0.042, "Te": 0.04}, "rms_displacement_by_axis_at_298_K_Å": {"Y": {"a": 0.1, "b": 0.101, "c": 0.108}, "Te": {"a": 0.104, "b": 0.104, "c": 0.104}}}, "ground_state": {"method": "r²SCAN+rVV10", "program": "dft", "energy_above_hull_meV_per_atom": 0, "magnetic_order": "none"}, "notes_on_the_results": {"notes": ["The zone's boundary is listed only where a wave doubles the cell. The softest mode there has 65% of its kinetic energy on Te and 35% on Y. Y moves furthest.", "The spectrum has no gap wider than 6 cm⁻¹."]}, "run_times": {"this_property": ["r²SCAN+rVV10 single point, 85 runs: from 11 s (10 atoms, 192 k-points) to 63 s (20 atoms, 96 k-points) on 16 vCPUs (AMD EPYC), summing to 60 min.", "r²SCAN DFPT permittivity and Born charges with their ground state (10 atoms, 40 k-points, 192-point k-mesh for the density and further k-points of its own for the field's response): 89 s on 16 vCPUs (AMD EPYC).", "phonopy, phonon spectrum and thermal properties from given force constants (10 atoms): 3 s on 4 vCPUs (Intel Xeon).", "phonopy, phonon density of states from given force constants (10 atoms): 2 s on 4 vCPUs (Intel Xeon).", "phonopy, phonon dispersion from given force constants (10 atoms): 1 s on 4 vCPUs (Intel Xeon).", "Together these used 16 vCPU-hours."]}}